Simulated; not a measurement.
{"formula": "KCaMnCl6", "space_group": "C2/c", "property": "magnetic ordering temperature, exchange couplings and magnons", "method": {"name": "r²SCAN+U+rVV10 (U = 1.7 eV on Mn) fit to collinear orders' energies, with a classical Monte Carlo", "program": "The DFT code and UppASD 6.0.2", "known_error": "On oxides and fluorides with a U it was mostly too low, and came within a quarter of the measured ordering temperature for 7 of 9 in our first test but only 1 of 11 in a second, where it gave 0.1 to 2 times the measured one, and it was far too high for a ferromagnetic iodide."}, "notes": ["These values belong to the calculated collinear order, which may well not be the real one, and another order would have others.", "The couplings are from the energies of collinear orders, with the relaxed crystal held. 13 runs were made, in cells of up to 36 atoms. The k-meshes have 20 to 42 points.", "The Curie–Weiss temperature is much rougher than an ordering temperature, and can have the wrong sign where couplings compete.", "A coupling's neighbours are the number of such pairs that an atom of its first site has, on average.", "With the same couplings, quantum spins S would have mean-field and Curie–Weiss temperatures (S + 1)/S times as large as these classical ones.", "With a U the couplings and magnons may still be too strong. Classical spins order too low, which can hide that in the temperature.", "The remaining notes are on the crystal's structure and ground state.", "In our tests on five chlorides and bromides, the gap in r²SCAN with a U was up to 1.5 eV too narrow.", "r²SCAN+U+rVV10 can choose the wrong magnetic order, or give one to a crystal that really has none."], "caution": "Some of these results are doubtful; see the notes after them.", "values": {"curie_temperature_K": null, "mean_field_temperature_K": null, "curie_weiss_temperature_K": 2.4, "model_keeps_the_order": null, "magnon_bandwidth_meV": null, "mean_spins_with_what_they_induce_μB": {"Mn": 4.0}, "chief_couplings": [{"pair": "Mn–Mn", "distance_Å": 6.61, "neighbours": 4, "J_meV": 0.16}, {"pair": "Mn–Mn", "distance_Å": 6.95, "neighbours": 2, "J_meV": -0.06}, {"pair": "Mn–Mn", "distance_Å": 7.46, "neighbours": 2, "J_meV": 0.05}, {"pair": "Mn–Mn", "distance_Å": 7.48, "neighbours": 2, "J_meV": 0.05}, {"pair": "Mn–Mn", "distance_Å": 7.75, "neighbours": 2, "J_meV": -0.05}]}, "structure": {"cell": {"a": 6.948, "b": 11.243, "c": 12.984, "beta": 92.86}, "sites": [["K", "4a", 0, 0, 0], ["Ca", "4e", 0, 0.3204, 0.25], ["Mn", "4e", 0, 0.6653, 0.25], ["Cl", "8f", 0.1308, 0.4824, 0.8575], ["Cl", "8f", 0.1603, 0.1919, 0.8527], ["Cl", "8f", 0.2113, 0.1733, 0.3673]], "relaxed_in": "r²SCAN+U+rVV10 (U = 1.7 eV on Mn)", "starting_structure": "a calculated one from the Alexandria database"}, "ground_state": {"method": "r²SCAN+U+rVV10", "program": "dft", "energy_above_hull_meV_per_atom": 53, "magnetic_order": "ferromagnetic", "kind_of_order_is_decided_in_this_method": false}, "notes_on_the_results": {"notes": ["They are fitted to E = −Σ J e·e over pairs of unit vectors, so a positive J favours parallel spins. There are 5 couplings, out to 7.8 Å, which take in those of longer bonds. The fit misses the energies by 0.01 meV per spin, where those energies span 0.75 meV per spin.", "All of one atom's couplings add up to: Mn +0.61 meV.", "Cooled in UppASD, the model ends in a spiral with a period of about 30 Å, 0.01 meV per spin below this order. That gain is 2.8% of the cooled state's energy. In that state the Mn–Mn pairs at 6.61 Å that are parallel in this order have a mean cosine of +0.84, and the Mn–Mn pairs at 7.75 Å that are parallel in this order have a mean cosine of +0.10. The gain is under twice what the fit misses its own energies by, so it doesn't show which state is really lower.", "In a classical Monte Carlo (UppASD) the cooled state orders at 1.3 K, against 2.4 K in mean field. Since that state isn't the collinear order that was calculated, neither of its temperatures is given as a value.", "The remaining notes are on the crystal's structure and ground state.", "The crystal's relaxation began in space group P-31c with 18 atoms in the primitive cell, and didn't keep that symmetry.", "The magnetic order is undecided, since the lowest states are too close to rank with confidence.", "The gap depends on the order: in r²SCAN+U+rVV10 and on the same k-points, another state, with opposed spins and no net moment, has a gap that is 0.07 eV wider."]}, "run_times": {"this_property": ["r²SCAN+U+rVV10 single point, 13 runs (spin-polarised): from 18 s (18 atoms, 42 k-points) to 62 s (36 atoms, 24 k-points) on 16 vCPUs (Intel Xeon), summing to 8.1 min.", "UppASD, classical Heisenberg Monte Carlo temperature scan with the model's ground state (2 spins and 12 couplings per cell, supercells of some thousands of spins): 39 s on 16 vCPUs (Intel Xeon).", "Together these used 2.3 vCPU-hours."]}}